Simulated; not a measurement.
{"formula": "Y2Rh6SiB", "space_group": "Fm-3m", "property": "electric field gradients and quadrupole couplings", "method": {"name": "r²SCAN", "program": "dft", "known_error": "In our tests on 74 crystals, 83 quadrupole couplings of various elements lay typically 10% from the measured ones, and within 25% four times in five, though small ones can be far off."}, "notes": ["The gradients are for atoms at rest. Vzz is the tensor's principal value of largest size."], "values": {"sites": {"Y": {"Vzz_1e21_V_per_m2": 0.0}, "Rh": {"Vzz_1e21_V_per_m2": -0.97, "asymmetry": 0.0, "Vzz_axis": "along ⟨100⟩ (along its bonds to B and Si)"}, "Si": {"Vzz_1e21_V_per_m2": 0.0}, "B": {"Vzz_1e21_V_per_m2": 0.0}}}, "structure": {"cell": {"a": 8.599}, "sites": [["Y", "8c", 0.25, 0.25, 0.25], ["Rh", "24e", 0.2615, 0, 0], ["Si", "4a", 0, 0, 0], ["B", "4b", 0.5, 0.5, 0.5]], "relaxed_in": "r²SCAN", "starting_structure": "a calculated one from the Alexandria database"}, "ground_state": {"method": "r²SCAN", "program": "dft", "energy_above_hull_meV_per_atom": 98, "magnetic_order": "none"}, "notes_on_the_results": {"notes": ["Among the atoms of Rh, Vzz lies along 3 different directions.", "By Löwdin's projections, Rh's d orbitals hold 8.42 electrons, and dxy + dx²−y² − (dxz + dyz)/2 − dz² is +0.31, with z along the axis of Vzz. These counts move charge from anions to cations, so they compare only between sites with like neighbours, and to about 0.03 electron. A positive imbalance makes Vzz more positive, but uneven p orbitals, which aren't counted, often outweigh it."]}, "run_times": {"this_property": ["r²SCAN single point with electric field gradients (10 atoms, 14×14×14 k-mesh): 8 s on 16 vCPUs (AMD EPYC).", "r²SCAN single point with electric field gradients (10 atoms, 11×11×11 k-mesh): 27 s on 4 vCPUs (Intel Xeon).", "r²SCAN single point (10 atoms, 8×8×8 k-mesh): 21 s on 4 vCPUs (Intel Xeon).", "Together these used 5.3 vCPU-minutes."]}}